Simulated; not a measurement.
{"formula": "Rh3IrIn4", "space_group": "P4/mmm", "property": "optical response and colour of a metal", "method": {"name": "r²SCAN", "program": "dft", "known_error": "In our tests on 21 metals, its reflectance near 633 nm missed the measured one by 4 percentage points in the median, but by 19 to 28 in copper, TiN and AuAl₂, and in an earlier test by 38 in VN."}, "notes": ["The spectrum is that of independent particles, without local fields or spin–orbit coupling. The free electrons' damping isn't calculated, but taken as 0.1 eV. The transitions between bands are smeared by 0.1 eV, and their lifetimes, which would smooth peaks and dips, are left out.", "A reflectance is a flat surface's at normal incidence, and the colour is that of its mirror reflection in daylight. They and ε are means over polarisations. The film is free-standing and has that mean ε, and the sunlight is AM1.5G. The sphere is far smaller than the wavelength, and a value for a range is a mean over photon energy.", "The lowest plasmon is taken as the first energy at which ε₁ rises through zero with an ε₂ under 2, or under 5 if that zero is sharp. The strongest peak of energy loss can lie far higher. Over 8 eV ε₁ often grazes zero, so the plasmon can be many eV wide, and another zero could have counted. Its energy hasn't been tested against measurement."], "structure": {"cell": {"a": 3.126, "c": 13.527}, "sites": [["Rh", "1a", 0, 0, 0], ["Rh", "2g", 0, 0, 0.2474], ["Ir", "1b", 0, 0, 0.5], ["In", "2h", 0.5, 0.5, 0.124], ["In", "2h", 0.5, 0.5, 0.3725]], "relaxed_in": "r²SCAN", "starting_structure": "a calculated one from the Alexandria database"}, "values": {"unscreened_plasma_energy_of_free_electrons_eV": 5.23, "least_unscreened_plasma_energy_over_polarisations_eV": 4.67, "polarisation_of_plasmon_and_onset": "along c", "lowest_plasmon_eV": 11.95, "interband_onset_eV": null, "reflectance_percent": {"450 nm": 45, "550 nm": 47, "633 nm": 49, "650 nm": 50}, "permittivity_at_633_nm": {"ε1": 0.43, "ε2": 15}, "interband_ε2": {"0.5 eV": 24, "0.75 eV": 15, "1 eV": 17, "1.25 eV": 18, "1.5 eV": 17, "2 eV": 14, "3 eV": 11, "5 eV": 8.0}, "colour_CIELAB": {"L*": 74, "a*": 0, "b*": 2, "C*": 2}, "sunlight_absorbed_by_an_opaque_piece_percent": 45, "daylight_through_a_10_nm_film_percent": 31, "width_of_hyperbolic_range_eV": 0.0, "absorption_of_a_small_sphere_in_water_um2_per_um3": {"400 to 700 nm": 19, "700 to 1350 nm": 6.7}, "mean_interband_ε2_from_800_to_2500_nm": 17}, "ground_state": {"method": "r²SCAN", "program": "dft", "energy_above_hull_meV_per_atom": 19, "magnetic_order": "none"}, "notes_on_the_results": {"notes": ["The free electrons' plasma energy is 5.23 eV (4.7 across c and 6.2 along c). The plasmon is given for light polarised along c, where the crystal conducts best. That polarisation's ε₁ first rises through zero at 2.96 eV, but with an ε₂ of 9.1 that is too damped to count as a plasmon. The lowest zero that is sharp, or has little loss, is the plasmon at 11.95 eV.", "Up to 8 eV, the mean ε₂ of the transitions between bands has a local peak of 12 at 6.7 eV. For light polarised along c, the ε₂ of the transitions between bands is already over 1 at 0.3 eV, the lowest energy that is looked at, so no onset is given. A clear window, in which it stays under 1 just above the plasmon, is looked for only where the plasmon lies under 5 eV.", "At 633 nm, by axis, ε is 1.9 + 17i across c and −2.6 + 11i along c.", "Between 0.5 and 5 eV, a small sphere of it in water absorbs with its most prominent peak at 3.96 eV, where its cross-section for each volume is 43 μm² per μm³ and ε is 1.3 + 6.2i for the polarisation that absorbs most. The sphere's plasmon needs ε₁ near −3.5 and a small ε₂.", "From 0.96 eV to 2.96 eV, ε₁ is negative for one polarisation and positive for another, and that is the widest of several such stretches. But to count as hyperbolic it has to be larger in size than ε₂ in both, and no such range is 0.05 eV wide. Within that stretch it comes nearest at 1.51 eV, where ε is 3.4 + 20i across c and −11 + 13i along c."]}, "run_times": {"this_property": ["r²SCAN single point with independent-particle optics (8 atoms, 484 k-points, 242-point k-mesh for the optics, 122 bands, k·p interpolation between the k-points): 1.7 min on 4 vCPUs (AMD EPYC)."]}}